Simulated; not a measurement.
{"formula": "Rb2HAsO4·2H2O", "space_group": "P2_1/c", "property": "band gap under pressure", "method": {"name": "r²SCAN, from cells of slightly less and more volume with the shape and atoms relaxed, at 0 K", "program": "dft", "known_error": "In our tests of r²SCAN on nine mostly stiff crystals without moments, the gap's dE/d ln V was on average 1.0 eV from the measured one and its dE/dP 7 meV per GPa, though a soft crystal's error per GPa can be many times that."}, "notes": ["The remaining notes are on the crystal's structure and ground state.", "The gap in r²SCAN is typically 20 to 30% too narrow, by our tests."], "caution": "Some of these results are doubtful; see the notes after them.", "values": {"gap_slope_with_pressure_meV_per_GPa": 134, "gap_slope_with_log_volume_eV": -3.38, "least_direct_gap_slope_with_log_volume_eV": -3.75, "hydrostatic_bulk_modulus_GPa": 25.2}, "structure": {"cell": {"a": 7.668, "b": 13.742, "c": 7.974, "beta": 119.25}, "sites": [["Rb", "4e", 0.2411, 0.2356, 0.2519], ["Rb", "4e", 0.2461, 0.5801, 0.757], ["H", "4e", 0.1722, 0.0315, 0.8844], ["H", "4e", 0.1605, 0.0853, 0.4534], ["H", "4e", 0.2726, 0.734, 0.4981], ["H", "4e", 0.3494, 0.0832, 0.0624], ["H", "4e", 0.3374, 0.0335, 0.6272], ["As", "4e", 0.2418, 0.6408, 0.2412], ["O", "4e", 0.0679, 0.572, 0.2539], ["O", "4e", 0.1344, 0.7241, 0.0656], ["O", "4e", 0.2067, 0.0897, 0.967], ["O", "4e", 0.3018, 0.0943, 0.5517], ["O", "4e", 0.3701, 0.7045, 0.4585], ["O", "4e", 0.4219, 0.5786, 0.2264]], "relaxed_in": "r²SCAN", "starting_structure": "a measured one from the Crystallography Open Database"}, "ground_state": {"method": "r²SCAN", "program": "dft", "energy_above_hull_meV_per_atom": 0, "band_gap_eV": 4.89, "magnetic_order": "none"}, "notes_on_the_results": {"notes": ["With 2% less and more volume (steps of 0.02 in ln V), and the shape and atoms relaxed, the pressure changes by +0.53 and −0.48 GPa, which is a bulk modulus of 25.2 GPa. Each 1% of volume changes a by 0.56%, b by 0.07% and c by 0.61%, and the angles too.", "The r²SCAN gap changes by +67 meV when squeezed and by −68 meV when stretched, so dE/d ln V is −3.38 eV and dE/dP is 134.4 meV per GPa.", "The least direct gap changes by +75 meV when squeezed and by −75 meV when stretched, so its dE/d ln V is −3.75 eV and its dE/dP is 148.9 meV per GPa.", "Its elastic constants didn't settle whether the structure is mechanically stable, and these results are for it with its symmetry kept."]}, "run_times": {"this_property": ["r²SCAN relaxation in a fixed cell, 9 runs (56 atoms, 60 k-points): from 29 s (5 steps) to 3.1 min (8 steps) on 16 vCPUs, summing to 15 min.", "r²SCAN single point with band energies, 3 runs (56 atoms, 18 k-points, bands at 18 k-points): 20 to 31 s each on 16 vCPUs (Intel Xeon), summing to 76 s.", "Together these used 4.2 vCPU-hours."]}}